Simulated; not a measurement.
{"molecule": "Ru(PhEt)", "what": "How (ethylbenzene)ruthenium ionises, takes up an electron and breaks into ions, in the gas", "formula": "C8H10Ru", "ligands": {"PhEt": "ethylbenzene"}, "about": "Each species is calculated as one molecule in vacuum, in its lowest form found. Molecules are chosen to fill series, and some have never been made.", "series": ["The ions of RuL (L neutral), in the gas", "Ions by the loss of L from RuL (L neutral), in the gas"], "method": {"program": "PySCF 2.15.1, with density fitting. Our own code converges most of its orbitals, by direct minimisation, moves the atoms, and does some of its sums in a faster order.", "structures": "Relaxed in ωB97X-D3(BJ) and def2-TZVP (def2-SVP on C and H past 12 atoms), with core potentials beyond Kr, and with diffuse s and p functions for an anion. Differences of its forces gave the harmonic vibrations. Hirshfeld's charges and spins rest on spherical, spin-restricted Hartree–Fock atoms in their ground configurations, with fractional fillings.", "search": "A neutral's shapes, conformers and spins were searched with the learned potential OrbMol-v2, and then with DFT. Each ion was relaxed in its likely spins, first in def2-SVP, from the neutral's structure, from forms that the potential proposed and, with up to 8 atoms, from stretched and bent ones. It's the lowest form that any start reached, even if its bonds changed. Other isomers weren't searched for, and may lie lower.", "energies": "Differences of single points on those structures, with all electrons and scalar relativity (X2C), in x2c-TZVPPall with diffuse s, p and d functions (on H, x2c-TZVPall with a diffuse s). Each electronic state is the lowest found in ωB97X-D3(BJ), and the other methods start from it. Open shells are unrestricted, and so is a singlet where that was found to lower it. The main method is ωB97M-V, whose VV10 term is added after convergence, and B2GP-PLYP is a double hybrid. Each species has the spin that is lowest in ωB97M-V, unless all three other functionals put another lower. PBE0, and r²SCAN more so, tend to spread a hole or an extra electron too widely, which makes such ions too stable. An anion counts only if it holds its electron, in ωB97M-V and at its own structure, since the energy of one that doesn't depends on the basis.", "shared_terms": "Every method's value includes the same spin–orbit shift, from two-component X2C with Boettger's screening, in a split-valence basis, with 30% exact and 70% non-collinear Slater exchange, whose spin part is scaled where a transition metal's spin would otherwise change. In tests that scaling itself lowered a state by up to 0.14 eV (2% of an ionisation energy), and which states had it isn't recorded. The shift can also miss much of a degenerate level's lowering, which matters most in small radicals of heavy metals. Adiabatic values and thresholds are for 0 K, with the same unscaled zero-point energies. Vertical ones have none. An affinity is positive where the anion lies below the neutral.", "neutrals_whose_search_was_refined_in_PBE0-D3(BJ)_in_dft": ["Ru(PhEt)", "PhEt"]}, "checks_against_measurements": ["On 24 measured vertical ionisation energies of transition metals' compounds (d⁰ and d¹⁰ halides and oxides, metallocenes and two carbonyls), ωB97M-V is off by a mean of 0.22 eV (2.3%), which passes the limit of 5% that was set beforehand, as do its trends. It had no case like this one, so this counts as unchecked.", "On 23 measured adiabatic ionisation energies of transition metals' compounds (small oxides, carbonyls, Cp compounds and three monofluorides), ωB97M-V is off by a mean of 0.22 eV (2.9%), which passes the limit of 5% that was set beforehand, as do its trends. It had no case like this one, so this counts as unchecked.", "On 36 measured adiabatic electron affinities of transition metals' compounds (mostly oxides and carbonyls, with only two halides), ωB97M-V is off by a mean of 0.20 eV (9.8%), which passes the limit of 12% that was set beforehand, as do its trends. It had no case like this one, so this counts as unchecked.", "On 14 measured vertical detachment energies (two thirds of them of metal halides' closed-shell anions), ωB97M-V is off by a mean of 0.13 eV (2.7%), but that is too few to judge. It gave no value for 1 more. Its mean signed error is -2.0%, and its largest is 0.22 eV. Its differences between related molecules are 17% off, and 5 of the 5 that are clearly not zero have the right sign. The other methods' mean errors are PBE0-D3(BJ) 11.1% on 14, r²SCAN-D4 15.0% on 14, B2GP-PLYP-D3(BJ) 5.4% on 14, CCSD(T) 1.2% on 14.", "On 16 measured thresholds of dissociative ionisation (of halomethanes, three hydrides and three carbonyls), ωB97M-V is off by a mean of 0.25 eV (2.1%), which passes the limit of 3% that was set beforehand, as do its trends. It had no case like this one, so this counts as unchecked.", "Vertical affinities and the other thresholds have no check of their own."], "check_of_the_search": "120 of these molecules, of up to 25 atoms, were drawn at random and calculated again from other starts, with twice the search. Of 63 main-group ones, 59 kept their ionisation energies and adiabatic affinity within 0.05 eV (about 0.5% of an ionisation energy), and in 1 a value changed by over 0.2 eV or only one search found the ion. Of 57 with a transition metal, 54 kept their ionisation energies and adiabatic affinity within 0.05 eV (about 0.5% of an ionisation energy), and in none a value changed by over 0.2 eV or only one search found the ion.", "check_in_a_second_code": "Psi4 1.11 repeated ωB97M-V's single points for 56 small molecules drawn at random, from its own first guess and with no search for the electronic state. Of 99 adiabatic ionisation energies and affinities, 88 agree within 0.02 eV (about 0.2% of an ionisation energy, or 1% of an affinity), and 9 differ by over 0.1 eV. In 8 of those Psi4's total energies are the higher, as they would be if it stopped in a higher state. The median difference is 0.3 meV. ", "doubts": ["One determinant may give only part of the spin–orbit lowering of the free Ru, so thresholds that produce it may be too high.", "One determinant may give only part of the spin–orbit lowering of the free Ru⁺, so thresholds that produce it may be too high.", "One determinant may give only part of the spin–orbit lowering of the free Ru⁻, so thresholds that produce it may be too high."], "ionisation": {"vertical_ionisation_energy": {"eV": {"ωB97M-V": 5.99, "PBE0-D3(BJ)": 6.11, "r²SCAN-D4": 6.16, "B2GP-PLYP-D3(BJ)": 6.23}, "agreement": "They agree on its sign, and span 0.24 eV (4% of ωB97M-V's).", "of_which_eV": {"spin–orbit": -0.06}}, "adiabatic_ionisation_energy": {"eV": {"ωB97M-V": 5.96, "PBE0-D3(BJ)": 6.06, "r²SCAN-D4": 6.11, "B2GP-PLYP-D3(BJ)": 6.16}, "agreement": "They agree on its sign, and span 0.20 eV (3% of ωB97M-V's).", "of_which_eV": {"zero-point": 0.05, "spin–orbit": -0.02}}, "the_ion's_relaxation_from_the_neutral's_structure_in_ωB97M-V_eV": -0.13, "the_orbital_that_is_emptied_in_ωB97M-V": {"percent_on": {"Ru 4d": 69, "C 2p": 26}, "rms_radius_Å": 1.6, "without_that_electron_it_is_a": "doublet"}}, "attachment": {"vertical_electron_affinity": {"eV": {"ωB97M-V": 0.22, "PBE0-D3(BJ)": 0.4, "r²SCAN-D4": 0.61, "B2GP-PLYP-D3(BJ)": 0.44}, "agreement": "They agree on its sign, and span 0.39 eV (177% of ωB97M-V's).", "of_which_eV": {"spin–orbit": 0.0}}, "adiabatic_electron_affinity": {"eV": {"ωB97M-V": 0.27, "PBE0-D3(BJ)": 0.45, "r²SCAN-D4": 0.66, "B2GP-PLYP-D3(BJ)": 0.49}, "agreement": "They agree on its sign, and span 0.39 eV (144% of ωB97M-V's).", "of_which_eV": {"zero-point": 0.05, "spin–orbit": 0.0}}, "anion's_vertical_detachment_energy": {"eV": {"ωB97M-V": 0.23, "PBE0-D3(BJ)": 0.41, "r²SCAN-D4": 0.62, "B2GP-PLYP-D3(BJ)": 0.45}, "agreement": "They agree on its sign, and span 0.39 eV (170% of ωB97M-V's).", "of_which_eV": {"spin–orbit": 0.0}}, "the_ion's_relaxation_from_the_neutral's_structure_in_ωB97M-V_eV": 0.0, "the_extra_electron's_orbital_in_the_relaxed_anion_in_ωB97M-V": {"percent_on": {"Ru 5s": 81, "beyond the free atoms' filled and partly filled shells": 14}, "rms_radius_Å": 2.8, "without_that_electron_it_is_a": "triplet"}}, "breaking": {"a_threshold_is": "The least energy that an electron has to bring, for two parts at rest in their lowest forms. An ion can appear later than that, since no barrier or rate of breaking is calculated, and attachment happens only at the molecule's resonances, which aren't calculated either. A negative threshold means that the step gives out energy. To break a bond into neutrals or an ion pair, an electron usually has to excite the molecule first, which can take several eV more than the energy given. Only the breaks that are listed were calculated, and another, such as one within a ligand or the loss of H2 or HX, may need less.", "breaks": [{"parts": [{"species": "Ru", "name": "ruthenium atom", "spins": {"Ru": "quintet", "Ru⁺": "quartet", "Ru⁻": "quartet"}, "in_ωB97M-V_eV": {"adiabatic ionisation energy": 6.88, "adiabatic electron affinity": 0.95}}, {"species": "PhEt", "name": "ethylbenzene", "spins": {"PhEt": "singlet", "PhEt⁺": "doublet"}, "in_ωB97M-V_eV": {"adiabatic ionisation energy": 8.57}, "notes": ["No form of PhEt⁻ was found that holds its electron and lies less than 1 eV above PhEt, in ωB97X-D3(BJ) and without zero-point energy."]}], "thresholds": [{"bond dissociation energy at 0 K": "Ru(PhEt) → Ru + PhEt", "eV": {"ωB97M-V": 1.94, "PBE0-D3(BJ)": 1.8, "r²SCAN-D4": 1.93, "B2GP-PLYP-D3(BJ)": 2.14}, "agreement": "They agree on its sign, and span 0.34 eV (18% of ωB97M-V's).", "of_which_eV": {"zero-point": -0.05, "spin–orbit": -0.03}}, {"dissociative ionisation": "e⁻ + Ru(PhEt) → Ru⁺ + PhEt + 2 e⁻", "eV": {"ωB97M-V": 8.82, "PBE0-D3(BJ)": 9.11, "r²SCAN-D4": 9.44, "B2GP-PLYP-D3(BJ)": 9.3}, "agreement": "They agree on its sign, and span 0.62 eV (7% of ωB97M-V's).", "of_which_eV": {"zero-point": -0.05, "spin–orbit": -0.18}, "dissociation_energy_of_Ru(PhEt)⁺_into_these_in_ωB97M-V_eV": 2.87}, {"dissociative ionisation": "e⁻ + Ru(PhEt) → Ru + PhEt⁺ + 2 e⁻", "eV": {"ωB97M-V": 10.51, "PBE0-D3(BJ)": 10.3, "r²SCAN-D4": 10.37, "B2GP-PLYP-D3(BJ)": 10.81}, "agreement": "They agree on its sign, and span 0.51 eV (5% of ωB97M-V's).", "of_which_eV": {"zero-point": -0.11, "spin–orbit": -0.03}, "dissociation_energy_of_Ru(PhEt)⁺_into_these_in_ωB97M-V_eV": 4.55}, {"dissociative attachment": "e⁻ + Ru(PhEt) → Ru⁻ + PhEt", "eV": {"ωB97M-V": 1.0, "PBE0-D3(BJ)": 1.02, "r²SCAN-D4": 1.09, "B2GP-PLYP-D3(BJ)": 1.28}, "agreement": "They agree on its sign, and span 0.28 eV (28% of ωB97M-V's).", "of_which_eV": {"zero-point": -0.05, "spin–orbit": -0.04}, "dissociation_energy_of_Ru(PhEt)⁻_into_these_in_ωB97M-V_eV": 1.27}, {"ion pair": "e⁻ + Ru(PhEt) → Ru⁻ + PhEt⁺ + e⁻", "eV": {"ωB97M-V": 9.57, "PBE0-D3(BJ)": 9.53, "r²SCAN-D4": 9.53, "B2GP-PLYP-D3(BJ)": 9.95}, "agreement": "They agree on its sign, and span 0.42 eV (4% of ωB97M-V's).", "of_which_eV": {"zero-point": -0.11, "spin–orbit": -0.04}}]}], "notes": ["In ωB97M-V the lowest dissociative ionisation here is e⁻ + Ru(PhEt) → Ru⁺ + PhEt + 2 e⁻, at 8.82 eV. It's the lowest in the other methods too."]}, "structures": [{"species": "Ru(PhEt)", "spin": "triplet", "⟨S²⟩_in_ωB97M-V": 2.02, "spins_relaxed": ["singlet", "triplet"], "electronic_energies_of_other_low_spins_over_this_one_eV": {"singlet": {"ωB97M-V": 0.31, "PBE0-D3(BJ)": 0.35, "r²SCAN-D4": 0.34, "B2GP-PLYP-D3(BJ)": 0.32, "note": "This is a mixture of spins (⟨S²⟩ is 1.01 in ωB97M-V), so the pure singlet's gap may differ much. It's probably about twice as large."}}, "in_ωB97X-D3(BJ)": {"parts": [{"part": "Ru", "count": 1, "Hirshfeld_charge_e": 0.19, "Hirshfeld_spin": 1.88}, {"part": "PhEt", "count": 1, "distances_Å": {"Ru–C": [2.22, 2.22, 2.22, 2.234, 2.234, 2.247]}, "Hirshfeld_charge_e": -0.18, "Hirshfeld_spin": 0.12}], "zero_point_energy_eV": 4.356, "atoms_Å": "Ru 0.000 0.000 0.000; C 1.121 2.047 -4.096; C 0.450 2.038 -2.718; C 0.659 0.730 -1.991; C -0.251 -0.360 -2.176; C -0.022 -1.618 -1.541; C 1.129 -1.804 -0.720; C 2.044 -0.728 -0.531; C 1.812 0.528 -1.168; H 0.960 3.007 -4.613; H 0.719 1.244 -4.733; H 2.207 1.886 -4.005; H 0.848 2.860 -2.101; H -0.631 2.222 -2.826; H -1.130 -0.224 -2.811; H -0.727 -2.438 -1.687; H 1.305 -2.766 -0.233; H 2.926 -0.865 0.098; H 2.521 1.349 -1.026"}}, {"species": "Ru(PhEt)⁺", "spin": "doublet", "⟨S²⟩_in_ωB97M-V": 0.76, "spins_relaxed": ["doublet", "quartet", "sextet"], "electronic_energies_of_other_low_spins_over_this_one_eV": {"quartet": {"ωB97M-V": 0.38, "PBE0-D3(BJ)": 0.41, "r²SCAN-D4": 0.48, "B2GP-PLYP-D3(BJ)": 0.55}}, "starts_relaxed": {"by the learned potential": 26, "by DFT": 4}, "in_ωB97X-D3(BJ)": {"parts": [{"part": "Ru", "count": 1, "Hirshfeld_charge_e": 0.54, "Hirshfeld_spin": 0.92}, {"part": "PhEt", "count": 1, "distances_Å": {"Ru–C": [2.152, 2.158, 2.254, 2.257, 2.259, 2.262]}, "Hirshfeld_charge_e": 0.46, "Hirshfeld_spin": 0.08}], "zero_point_energy_eV": 4.407, "atoms_Å": "Ru 0.000 0.000 0.000; C 1.070 2.036 -3.994; C 0.419 1.973 -2.605; C 0.677 0.639 -1.947; C -0.213 -0.464 -2.195; C -0.024 -1.678 -1.513; C 1.059 -1.780 -0.582; C 2.070 -0.769 -0.490; C 1.875 0.442 -1.176; H 0.874 3.011 -4.461; H 0.669 1.254 -4.658; H 2.161 1.902 -3.930; H 0.816 2.776 -1.964; H -0.667 2.132 -2.688; H -1.084 -0.317 -2.838; H -0.741 -2.495 -1.612; H 1.149 -2.679 0.034; H 2.921 -0.903 0.182; H 2.575 1.271 -1.049"}}, {"species": "Ru(PhEt)⁻", "spin": "quartet", "⟨S²⟩_in_ωB97M-V": 3.78, "spins_relaxed": ["doublet", "quartet"], "electronic_energies_of_other_low_spins_over_this_one_eV": {"doublet": {"ωB97M-V": 0.25, "PBE0-D3(BJ)": 0.35, "r²SCAN-D4": 0.46, "B2GP-PLYP-D3(BJ)": 0.41, "note": "This is a mixture of spins (⟨S²⟩ is 1.78 in ωB97M-V), so the pure doublet's gap may differ much."}}, "starts_relaxed": {"by the learned potential": 36, "by DFT": 6}, "in_ωB97X-D3(BJ)": {"parts": [{"part": "Ru", "count": 1, "Hirshfeld_charge_e": -0.37, "Hirshfeld_spin": 2.77}, {"part": "PhEt", "count": 1, "distances_Å": {"Ru–C": [2.215, 2.22, 2.221, 2.237, 2.238, 2.254]}, "Hirshfeld_charge_e": -0.63, "Hirshfeld_spin": 0.22}], "zero_point_energy_eV": 4.303, "atoms_Å": "Ru 0.000 0.000 0.000; C 1.115 2.055 -4.089; C 0.455 2.016 -2.705; C 0.671 0.703 -1.990; C -0.242 -0.383 -2.173; C -0.020 -1.635 -1.526; C 1.128 -1.820 -0.702; C 2.046 -0.746 -0.517; C 1.823 0.505 -1.165; H 0.945 3.023 -4.594; H 0.716 1.257 -4.736; H 2.204 1.899 -4.008; H 0.848 2.833 -2.078; H -0.629 2.196 -2.801; H -1.130 -0.241 -2.796; H -0.741 -2.448 -1.649; H 1.286 -2.771 -0.187; H 2.913 -0.875 0.136; H 2.523 1.332 -1.011"}}], "run_times": ["ωB97X-D3(BJ) relaxations of a neutral species, with its vibrations, and its single points in four functionals and with spin–orbit coupling, and its ions at that structure, its Hartree–Fock orbitals and its dipole in small fields, in PySCF, 2 runs (18 to 19 atoms): 505 to 2,633 s each on 8 vCPUs (AMD EPYC).", "search over the ions' shapes, conformers and spins, with the learned potential OrbMol-v2, 2 runs (18 to 19 atoms): 86 to 123 s each on 4 vCPUs (AMD EPYC).", "ωB97X-D3(BJ) relaxations of a cation, with its vibrations, and its single points in four functionals and with spin–orbit coupling, in PySCF, 2 runs (18 to 19 atoms): 676 to 2,177 s each on 8 vCPUs (AMD EPYC).", "ωB97X-D3(BJ) relaxations of an anion, with its vibrations, and its single points in four functionals and with spin–orbit coupling, in PySCF (19 atoms): 3,130 s on 8 vCPUs (AMD EPYC).", "ωB97X-D3(BJ) relaxations of a neutral species, with its vibrations, and its single points in four functionals and with spin–orbit coupling, and its ions at that structure, its Hartree–Fock orbitals and its dipole in small fields, in PySCF (1 atoms): 232 s on 4 vCPUs (AMD EPYC).", "ωB97X-D3(BJ) relaxations of a cation, with its vibrations, and its single points in four functionals and with spin–orbit coupling, in PySCF (1 atoms): 106 s on 4 vCPUs (AMD EPYC).", "ωB97X-D3(BJ) relaxations of an anion, with its vibrations, and its single points in four functionals and with spin–orbit coupling, in PySCF (1 atoms): 84 s on 4 vCPUs (AMD EPYC).", "ωB97X-D3(BJ) relaxations of an anion, in PySCF (18 atoms): 108 s on 8 vCPUs (AMD EPYC)."]}